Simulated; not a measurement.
{"material": "amorphous SiO₂/largely crystalline HfO₂ with an oxide layer of 50% Al and 50% Zr", "family": "dipole layers between amorphous silica and largely crystalline hafnia", "design": {"dopant": "Al", "codopant": "Zr", "share": 50}, "added_cations_1e14_per_cm2": {"Al": 3.63, "Zr": 3.63}, "method": "Learned potentials made this structure. NEP89 quenched the two films, and PET-MAD relaxed them, and then, with every mass set to 25 u, melted the middle of the stack at 5000 K, held it at 3200 K for 4.5 ps, cooled it to 1400 K in 9 ps and then to 100 K, and relaxed it. r²SCAN at 500 eV (PAW, Γ point, dipole correction) then relaxed it for up to 12 steps, towards 0.12 eV/Å. Atoms tagged 0 stayed where the potentials put them, and those tagged 2 moved as one body. The undoped stacks' and crystalline oxides' values were calculated beforehand in the DFT code, with the same PAW files. A threshold shift is the vacuum step of a blank, which is the same stack with a layer of HfO₂, less this stack's.", "check_against_measurements": "This method missed its check: for six elements, differences between mean shifts were 0.32 V off, where 0.25 was allowed and predicting no change gives 0.44. That supports a large change's direction, and not its size. The other quantities are unchecked. Measured with Al alone, in other stacks: +40 mV for each 10¹⁴/cm² (Suarez-Segovia et al., IEEE Electron Device Letters), and +0.12 V for 0.56 nm of its oxide (Zheng et al., IEEE Transactions on Electron Devices, 2022). No measured shift was compared for Zr.", "limits": "There is no silicon channel, gate metal or fixed charge, and the layer was put at the interface by hand. The potentials have no explicit long-range electrostatics. PET-MAD's energies favour large dipoles more than r²SCAN's do, so it probably exaggerates differences between layers. The slab's free faces can set its gap. The melt's height is fixed by an assumed volume for each oxide, which the added thickness mostly repeats.", "note": "This is one small glass. Its step scatters from glass to glass by 0.6 to 1.2 V, depending on the layer, so only the mean of many is a prediction. A state's shares are as the DFT code divides it among the atoms, and another division would give other shares.", "zero_of_the_shifts": "The blank only adds HfO₂ to HfO₂, which should shift nothing, yet its vacuum step lies 0.26 ± 0.05 V from that of the stack with no layer, for an unknown cause. So the zero of these shifts is unsure by about that much, and those from the blank were mostly more negative than the measured ones.", "threshold_shift_of_all_cells_V": {"mean": 0.092, "standard_error": 0.076, "cells": 128, "mean_from_the_stack_with_no_layer": 0.357}, "r2SCAN": {"vacuum_step_hafnia_less_silica_eV": -1.722, "slab_gap_eV": 3.965, "highest_filled_state_shares": {"O": 0.95, "Si": 0.01, "Hf": 0.01, "Zr": 0.0, "Al": 0.03}, "lowest_empty_state_shares": {"O": 0.38, "Si": 0.01, "Hf": 0.1, "Zr": 0.51, "Al": 0.01}, "threshold_shift_V": 0.383, "largest_force_left_eV_per_angstrom": 0.643, "dopants": {"Al": {"effective_coordination_number": 4.14, "oxygen_bond_angstrom": 1.817, "share_of_its_oxygens_on_Si": 0.33, "share_of_its_oxygens_on_Hf": 0.47}, "Zr": {"effective_coordination_number": 5.38, "oxygen_bond_angstrom": 2.093, "share_of_its_oxygens_on_Si": 0.2, "share_of_its_oxygens_on_Hf": 0.75}}, "Si_O_Si_bridges": 43, "oxygens_on_one_Si": 10, "O_O_bonds": 0}, "structure_from_the_learned_potentials": {"cell_angstrom": [10.5, 10.5, 29.0], "elements": "O Si O O O O Si O O O Si O O O Si O O Si O Si O Si O O O Si O Si Si O Si Si O O O O Si O O O O O Si O O O O O Si Si Si Si O O O O O O O O Si O O Si Si Si O O Si O Si O Hf O O O Hf Hf Hf O O O Hf Hf O O O Hf Hf O O Hf O O O O Hf O O Hf Hf Hf O O O O O O Hf O Hf O O O O O Hf O Hf Hf O Hf O Hf O O O O O O Hf O Hf O O O O O Hf Hf O O O O O Zr O Al O Zr O Zr Al O O Al O O O Al O Zr O O O O", "tags": "1010111101100101101110101000101111011100001000010010101001000001011011002222222111221221121211111221122211222111212121212121212122112212121112111111111111111111111111", "positions_angstrom": [[3.579, 6.191, 11.794], [9.276, 6.598, 8.916], [1.682, 10.408, 10.886], [2.996, 5.014, 5.199], [9.366, 2.248, 10.174], [9.486, 8.711, 11.713], [0.514, 4.932, 12.556], [10.149, 0.631, 12.459], [1.563, 6.036, 6.93], [8.861, 6.491, 10.531], [1.146, 0.952, 12.01], [9.256, 2.443, 7.484], [2.486, 1.594, 8.924], [8.334, 9.896, 13.777], [8.118, 1.306, 7.373], [7.95, 0.214, 11.141], [8.532, 6.93, 13.408], [5.619, 5.34, 8.47], [4.109, 0.513, 11.131], [2.962, 0.398, 9.976], [7.182, 4.428, 13.214], [3.418, 9.474, 7.453], [10.113, 2.811, 16.058], [8.483, 7.932, 8.398], [5.738, 10.09, 12.94], [4.455, 5.193, 5.902], [5.246, 6.572, 5.54], [1.819, 4.564, 6.266], [6.791, 2.932, 12.791], [4.248, 5.209, 7.56], [4.444, 9.687, 12.086], [0.216, 3.124, 10.272], [4.248, 2.359, 20.251], [0.042, 4.487, 11.082], [0.328, 7.123, 8.862], [5.378, 5.715, 10.046], [8.911, 10.092, 12.293], [2.084, 4.592, 13.001], [0.644, 3.569, 8.771], [4.739, 2.2, 7.616], [10.146, 8.079, 6.488], [4.772, 8.794, 6.877], [9.344, 7.135, 12.004], [6.522, 4.073, 7.951], [7.016, 1.912, 6.339], [3.622, 9.763, 9.056], [6.17, 6.789, 7.998], [7.027, 2.649, 11.208], [5.922, 2.996, 6.86], [5.887, 7.631, 6.625], [7.889, 1.591, 10.306], [8.675, 8.676, 6.972], [1.852, 1.281, 13.466], [8.685, 10.321, 7.021], [1.284, 2.35, 11.198], [0.257, 4.085, 6.163], [2.465, 3.141, 6.788], [3.263, 9.543, 13.208], [2.119, 8.528, 7.306], [7.323, 1.287, 8.787], [10.026, 3.853, 7.617], [3.101, 0.407, 6.72], [5.366, 3.873, 5.6], [4.976, 6.781, 11.249], [0.922, 7.451, 7.369], [6.276, 5.68, 13.697], [0.303, 6.521, 12.447], [9.201, 5.213, 8.017], [3.262, 5.702, 13.289], [6.065, 6.672, 12.451], [3.167, 1.871, 7.468], [7.318, 8.254, 6.134], [9.721, 2.367, 22.271], [8.366, 9.371, 23.732], [3.115, 5.867, 23.742], [8.365, 5.867, 23.733], [9.734, 5.866, 22.265], [7.064, 4.114, 23.371], [9.733, 9.368, 22.263], [4.245, 6.063, 16.629], [2.816, 6.858, 14.271], [3.862, 9.448, 20.177], [1.819, 7.617, 23.372], [7.07, 7.618, 23.363], [7.112, 6.372, 18.613], [8.307, 0.631, 21.781], [5.916, 2.369, 23.8], [5.966, 2.354, 17.755], [8.241, 7.646, 19.612], [3.057, 4.11, 21.79], [2.869, 3.584, 15.277], [1.811, 0.619, 23.379], [4.692, 5.042, 13.921], [4.016, 9.19, 16.108], [7.687, 3.818, 17.629], [1.501, 9.068, 15.817], [2.851, 10.409, 14.965], [0.663, 2.367, 23.801], [5.586, 4.115, 21.987], [3.16, 0.766, 19.598], [3.422, 4.156, 19.663], [4.481, 5.868, 22.269], [0.338, 4.115, 21.988], [5.926, 5.872, 23.791], [4.442, 1.27, 15.054], [9.517, 0.342, 17.672], [3.07, 7.619, 21.787], [5.585, 0.621, 21.987], [4.469, 2.369, 22.278], [9.808, 7.683, 18.348], [0.48, 6.018, 18.284], [4.405, 5.896, 20.227], [5.927, 9.366, 23.793], [7.136, 2.179, 19.452], [5.596, 7.619, 21.975], [6.837, 8.824, 16.096], [7.064, 0.62, 23.37], [1.896, 7.935, 18.23], [4.481, 9.369, 22.271], [0.393, 9.185, 17.464], [3.107, 2.37, 23.76], [3.361, 7.529, 19.622], [8.308, 4.108, 21.783], [8.528, 3.876, 19.575], [0.674, 5.871, 23.795], [2.006, 5.665, 19.49], [3.115, 9.37, 23.743], [5.002, 4.088, 18.41], [0.337, 0.622, 21.988], [3.056, 0.631, 21.792], [5.532, 9.494, 17.454], [2.15, 2.685, 18.848], [1.812, 4.114, 23.378], [8.358, 2.369, 23.75], [5.726, 3.534, 16.041], [0.348, 7.618, 21.978], [4.596, 0.784, 18.148], [8.321, 7.62, 21.778], [8.359, 0.466, 19.559], [2.807, 7.317, 16.171], [9.468, 9.416, 20.202], [0.673, 9.365, 23.794], [4.789, 7.899, 18.333], [9.642, 2.245, 20.003], [9.399, 8.552, 15.94], [1.207, 2.897, 14.651], [6.89, 0.787, 16.878], [8.536, 7.052, 15.181], [4.75, 8.386, 11.111], [0.628, 1.942, 17.769], [1.601, 1.293, 16.123], [8.206, 10.157, 15.711], [5.707, 1.024, 13.843], [9.131, 5.791, 16.229], [5.182, 2.666, 13.146], [4.5, 3.217, 14.807], [1.448, 0.159, 18.609], [7.324, 1.792, 13.831], [9.362, 5.78, 20.094], [9.149, 4.148, 16.642], [10.301, 4.031, 13.684], [5.989, 5.482, 17.132], [1.364, 5.984, 16.585], [10.15, 4.09, 18.215], [7.13, 9.403, 19.06], [6.76, 6.232, 15.156]]}, "structure_after_r2SCAN": {"cell_angstrom": [10.5, 10.5, 29.0], "elements": "O Si O O O O Si O O O Si O O O Si O O Si O Si O Si O O O Si O Si Si O Si Si O O O O Si O O O O O Si O O O O O Si Si Si Si O O O O O O O O Si O O Si Si Si O O Si O Si O Hf O O O Hf Hf Hf O O O Hf Hf O O O Hf Hf O O Hf O O O O Hf O O Hf Hf Hf O O O O O O Hf O Hf O O O O O Hf O Hf Hf O Hf O Hf O O O O O O Hf O Hf O O O O O Hf Hf O O O O O Zr O Al O Zr O Zr Al O O Al O O O Al O Zr O O O O", "tags": "1010111101100101101110101000101111011100001000010010101001000001011011002222222111221221121211111221122211222111212121212121212122112212121112111111111111111111111111", "positions_angstrom": [[3.368, 6.085, 11.491], [9.276, 6.598, 8.916], [1.645, 10.28, 10.724], [2.996, 5.014, 5.199], [9.47, 1.95, 10.043], [9.579, 8.536, 11.558], [0.244, 4.726, 12.6], [10.165, 0.472, 12.38], [1.563, 6.036, 6.93], [8.788, 6.374, 10.472], [1.156, 0.774, 11.884], [9.256, 2.443, 7.484], [2.486, 1.594, 8.924], [8.319, 9.68, 13.524], [8.118, 1.306, 7.373], [7.97, 0.029, 10.997], [8.272, 6.894, 13.245], [5.619, 5.34, 8.47], [4.07, 0.443, 11.16], [2.969, 0.382, 9.958], [7.002, 4.274, 13.122], [3.418, 9.474, 7.453], [9.995, 2.292, 15.808], [8.483, 7.932, 8.398], [5.736, 9.935, 12.966], [4.455, 5.193, 5.902], [5.246, 6.572, 5.54], [1.819, 4.564, 6.266], [6.804, 2.717, 12.747], [4.248, 5.209, 7.56], [4.471, 9.586, 12.049], [0.176, 2.987, 10.23], [4.341, 1.8, 19.748], [-0.3, 4.168, 11.19], [0.328, 7.123, 8.862], [5.369, 5.638, 10.029], [8.968, 9.907, 12.089], [1.851, 4.357, 12.724], [0.644, 3.569, 8.771], [4.739, 2.2, 7.616], [10.146, 8.079, 6.488], [4.772, 8.794, 6.877], [9.221, 7.007, 11.948], [6.522, 4.073, 7.951], [7.016, 1.912, 6.339], [3.622, 9.763, 9.056], [6.17, 6.789, 7.998], [7.161, 2.529, 11.178], [5.922, 2.996, 6.86], [5.887, 7.631, 6.625], [7.95, 1.459, 10.262], [8.675, 8.676, 6.972], [1.935, 0.988, 13.295], [8.685, 10.321, 7.021], [1.254, 2.229, 11.167], [0.257, 4.085, 6.163], [2.465, 3.141, 6.788], [3.263, 9.254, 13.096], [2.119, 8.528, 7.306], [7.323, 1.287, 8.787], [10.026, 3.853, 7.617], [3.101, 0.407, 6.72], [5.366, 3.873, 5.6], [4.83, 6.712, 11.148], [0.922, 7.451, 7.369], [5.938, 5.403, 13.563], [0.108, 6.312, 12.465], [9.201, 5.213, 8.017], [3.054, 5.426, 12.92], [5.77, 6.521, 12.44], [3.167, 1.871, 7.468], [7.318, 8.254, 6.134], [9.907, 1.822, 21.738], [8.552, 8.826, 23.199], [3.301, 5.322, 23.209], [8.552, 5.321, 23.2], [9.92, 5.321, 21.732], [7.25, 3.569, 22.838], [9.919, 8.823, 21.73], [3.866, 5.688, 17.04], [2.747, 6.53, 14.01], [4.12, 8.853, 19.545], [2.005, 7.072, 22.838], [7.257, 7.072, 22.83], [7.329, 5.356, 18.624], [8.493, 0.086, 21.248], [6.102, 1.824, 23.266], [6.019, 1.931, 17.098], [8.244, 7.206, 19.162], [3.243, 3.564, 21.257], [2.727, 3.282, 15.028], [1.997, 0.074, 22.846], [4.412, 4.636, 13.517], [4.105, 8.66, 15.907], [7.698, 3.286, 17.011], [1.62, 8.67, 15.701], [2.911, 10.06, 14.858], [0.849, 1.822, 23.268], [5.772, 3.57, 21.454], [3.322, 0.192, 19.085], [3.514, 3.605, 19.17], [4.667, 5.322, 21.736], [0.524, 3.57, 21.455], [6.112, 5.327, 23.258], [4.387, 1.036, 15.012], [9.537, -0.044, 17.316], [3.256, 7.074, 21.254], [5.771, 0.076, 21.454], [4.655, 1.823, 21.745], [9.733, 7.143, 17.879], [0.579, 5.592, 18.131], [4.645, 5.306, 19.713], [6.113, 8.821, 23.26], [7.228, 1.629, 18.79], [5.782, 7.074, 21.442], [7.214, 8.292, 15.784], [7.25, 0.075, 22.837], [1.902, 7.455, 18.015], [4.667, 8.824, 21.738], [0.397, 8.745, 17.289], [3.293, 1.825, 23.226], [3.695, 6.891, 18.979], [8.494, 3.563, 21.25], [8.428, 3.626, 18.956], [0.86, 5.326, 23.262], [2.161, 5.166, 19.186], [3.301, 8.825, 23.21], [5.163, 3.499, 18.035], [0.523, 0.076, 21.455], [3.242, 0.086, 21.259], [5.736, 8.958, 16.997], [2.236, 2.26, 18.353], [1.999, 3.569, 22.845], [8.544, 1.824, 23.217], [5.566, 3.378, 15.662], [0.534, 7.073, 21.445], [4.797, 0.248, 17.702], [8.507, 7.074, 21.244], [8.477, 0.075, 19.168], [2.609, 6.843, 15.905], [9.62, 8.867, 19.667], [0.859, 8.819, 23.261], [5.547, 7.173, 17.946], [9.79, 1.752, 19.438], [9.618, 8.318, 15.616], [1.112, 2.477, 14.482], [6.685, 0.297, 15.885], [8.208, 6.974, 15.013], [4.742, 8.319, 11.012], [0.543, 1.589, 17.553], [1.544, 0.883, 15.834], [8.515, 9.922, 15.407], [5.956, 0.738, 14.076], [8.608, 5.507, 15.828], [5.257, 2.254, 13.07], [4.342, 2.899, 14.501], [1.481, -0.243, 18.294], [7.488, 1.693, 13.801], [9.612, 5.336, 19.677], [9.118, 3.864, 16.009], [10.166, 3.919, 13.88], [5.867, 5.172, 16.977], [1.1, 5.638, 16.244], [10.081, 3.796, 17.711], [7.306, 9.015, 18.575], [6.194, 6.015, 15.035]]}, "run_times": ["melt and quench of 2 cells with the learned potential PET-MAD, 64 runs (166 atoms): 2,160 to 4,729 s each on 4 vCPUs (Intel Xeon).", "r²SCAN relaxation, 128 runs (166 atoms): 83 to 837 s each on 16 vCPUs (AMD EPYC, Intel Xeon).", "HSE06 single point, 4 runs (166 atoms): 379 to 714 s each on 16 vCPUs (AMD EPYC, Intel Xeon)."]}